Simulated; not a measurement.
{"formula": "BaNi(SO4)2", "space_group": "C2/m", "property": "orbital make-up of the electronic states", "method": {"name": "r²SCAN+U (U = 2.4 eV on Ni), with Löwdin's projections of the states", "program": "our DFT code", "known_error": "In our tests on eleven compounds of Cr to Ni, VASP's U, which acts on other orbitals than our DFT code's, gave the d states 1 to 9 points more of the valence edge, in one made the lowest empty state another band's, and moved the d states' centre up by up to 0.4 eV and the anion's p down by up to 0.6 in the five where those were compared, while another choice of orbitals often changes a share by 10 to 60% of itself."}, "notes": ["Our DFT code projects the states on free atoms' orbitals, made orthogonal by Löwdin's method, and our own script averages over energy, so counts and shares are approximate.", "A shell's centre is the mean energy of the middle 80% of its filled states, over all its element's atoms, and its marks are the means around their 10% and 90% points. Its count includes its share of the bonds, so a formally empty shell has one too.", "What a shell has below the lowest energy that is counted, as in the 2s bands of N, O and F, is left out, so its count can be short.", "Energies are from the valence-band top, and states are counted down to −12 eV, or −17 for Ba 5p. A shell may have gaps between its marks, so its centre is a mean and needn't be a level. Weight in a distant band can pull a mark far out, and the centre too.", "The U lowers the filled states of the shell that it acts on and raises the empty ones, so these figures depend on its size.", "The shares of the highest filled and the lowest empty state are means over any states that are degenerate with them. Those within 0.3 eV can differ, since a flatter band nearby can outweigh that state.", "The rest of the states lies in shells that aren't named, such as most elements' outer s, or in no orbital, as between the atoms. Most metals' empty p shells aren't projected on, so their neighbours' counts and shares take in part of that weight.", "The empty d shell of Ba is projected on for the shares, and not for the counts.", "The d shell of Ba is wide enough to take in part of the neighbours' states, so its weight in the filled states can be too high.", "These states are calculated without spin–orbit coupling, which would split Ba 5p.", "The remaining notes are on the crystal's structure and ground state.", "In our tests on oxides of divalent Mn or Ni, the gap in r²SCAN with a U was mostly too narrow, by up to 1.8 eV.", "r²SCAN+U can choose the wrong magnetic order, or give one to a crystal that really has none."], "values": {"filled_shells": {"Ba 5p": {"electrons_per_atom": 6.0, "centre_eV": -10.63, "lower_mark_eV": -10.9, "upper_mark_eV": -9.0}, "Ni 3d": {"electrons_per_atom": 8.2, "centre_eV": -2.25, "lower_mark_eV": -4.9, "upper_mark_eV": -0.5}, "S 3p": {"electrons_per_atom": 1.2, "centre_eV": -6.33, "lower_mark_eV": -7.2, "upper_mark_eV": -3.5}, "O 2p": {"electrons_per_atom": 5.0, "centre_eV": -3.11, "lower_mark_eV": -7.2, "upper_mark_eV": -0.6}}, "shares_within_0.3_eV_of_the_valence_band_top_percent": {"O 2p": 78, "Ni 3d": 20, "the rest": 1}, "shares_within_0.3_eV_of_the_conduction_band_bottom_percent": {"Ni 3d": 86, "O 2p": 7, "S 3p": 1, "the rest": 5}, "shares_of_the_highest_filled_state_percent": {"O 2p": 74, "Ni 3d": 24, "the rest": 1}, "shares_of_the_lowest_empty_state_percent": {"Ni 3d": 86, "O 2p": 6, "S 3p": 2, "Ba 5d": 1, "the rest": 5}}, "structure": {"cell": {"a": 8.174, "b": 5.219, "c": 7.735, "beta": 95.56}, "sites": [["Ba", "2a", 0, 0, 0], ["Ni", "2c", 0, 0, 0.5], ["S", "4i", 0.375, 0, 0.7051], ["O", "4i", 0.2444, 0, 0.5641], ["O", "4i", 0.3157, 0, 0.8813], ["O", "8j", 0.02, 0.268, 0.3053]], "relaxed_in": "r²SCAN+U (U = 2.4 eV on Ni)", "starting_structure": "a calculated one from the Alexandria database"}, "ground_state": {"method": "r²SCAN+U", "program": "our DFT code", "energy_above_hull_meV_per_atom": 16, "magnetic_order": "antiferromagnetic"}, "notes_on_the_results": {"notes": ["The highest energy at which Ba 5p holds most of the states is −10.49 eV, and the next band begins 0.40 eV above that."]}, "run_times": {"this_property": ["Our DFT code, r²SCAN+U single point with density of states, 2 runs (24 atoms, 96 k-points, 672-point k-mesh for the density of states, spin-polarised): 8.4 to 11 min each on 16 vCPUs (AMD EPYC).", "Of these, the runs added for the analysis of the shells (methods run: r²SCAN+U) used 2.2 vCPU-hours.", "Of these, the runs added for the analysis of the band edges (methods run: r²SCAN+U) used 3.0 vCPU-hours.", "A calculation may also rest on runs that weren't added for it."]}}